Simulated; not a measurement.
{"compound": "Ga2(hmds)2(C7H17N2)2H2", "formula": "C26H72Ga2N6Si4", "g_per_mol": 720.7, "ligands_with_charges_guessed_from_their_bond_lengths": {"hmds": "C[Si](C)(C)[N-][Si](C)(C)C, bound by 1 N", "C7H17N2": "CN(C)CC(C)(C)C[NH-], bound by 1 N to 2 metal atoms", "H": "[H-], bound by 1 H"}, "crystal": "The start is a measured structure (at 173 K, Bing Luo et al., 2001, doi:10.1021/ic0008565; COD 4319187). As it's used here, it's in P2_1/c and is made of molecules, with 2 C26H72Ga2N6Si4 in a primitive cell.", "method": "Plane-wave PAW DFT in VASP 6.6.1, at 520 eV, without spin–orbit coupling. rev-vdW-DF2 relaxed the crystal, with its cell and in its starting symmetry unless a mode at Γ proved clearly unstable, and the free molecule. r²SCAN-D4, r²SCAN+rVV10 and, in all but the dearest crystals, PBE0-D4 are single points on those structures. The compound is taken to stay this crystal and to evaporate whole: melting, other crystal forms, the loss of a ligand and decomposition weren't calculated, so a value doesn't show that it can be sublimed. Each molecule is in a cube that keeps it over 9 Å from its images, with a dipole correction. The crystal's k-mesh is 2×2×2 for its energies, in a primitive cell of 12.0×12.9×14.0 Å, and repeats over at least 10.5 Å for its relaxation. PBE0's exact exchange is cut off at 7 Å in both phases. No other size of molecule was tried in the vapour. Its vibrations weren't calculated, so it has no vapour pressure, and the crystal's stability is untested.", "known_errors": ["In a check against measurements, rev-vdW-DF2 met our marks for enthalpies and temperatures, but missed our mark for changes between like compounds. They're mostly halides, carbonyls, cyclopentadienyls and β-diketonates, with no amide or alkoxide. Some vibrations, single points and gases' shapes were redone after its first scores.", "On 69 measured crystals the enthalpy's mean error was 13% in rev-vdW-DF2, 13% in r²SCAN-D4, 19% in r²SCAN+rVV10 and 11% in PBE0-D4, with biases of +8%, +3%, +17% and +3%. Part of that is the measurements', as two of one compound differ by 13% on average, in the 39 that have several. In rev-vdW-DF2 the change between 92 like pairs was off by 14 kJ/mol (81% of its mean size), with the right sign in 40 of the 53 changes of 10 kJ/mol or more.", "On 29, the kelvins at which a measured pressure is reached were off by 8%, 12%, 8% and 12%, in that order of methods, and the pressures by a mean 1.0, 1.6, 1.0 and 1.7 powers of ten. For the 16 metal-organics, hypothetical packings included, log10 of the calculated pressure over the measured one averaged +1.2, +1.9, +0.1 and +2.4, and 9 M(acac)3's entropies of sublimation were 12 to 20% too high, which r²SCAN+rVV10's high enthalpies offset.", "Hypothetical packings were off by 24% in 25 enthalpies and 15% in 6 temperatures, in rev-vdW-DF2. The worst temperature, ZrBr4's, was off by -44%.", "A second DFT program, our DFT code, repeated 44 early crystals' static energies on the same structures. It differed by a mean 1.5% in r²SCAN+rVV10, but was always lower in rev-vdW-DF2: by 4 to 7% for compounds with carbon, and by up to 18% for halides.", "In small crystals, 680 eV (six tested) or finer grids (five) moved the static energies by 0.6% at most. Another 3 Å on the least vacuum and the mesh's least repeat (eleven) moved them by up to 0.3%, or 2% in SbI3. A larger cell for the vibrations moved six crystals' entropies by up to 1.6%, and their lowest optical modes by up to 7%, but in 39 whose first cell had forces of over 0.04 eV/Å it moved the entropy by up to 6%, and in 17 of those a low mode by 10 to 58%. ", "For a random 30 early molecules of over 35 atoms, a longer search of the gas's shapes, from another seed, gained at most 0.6 kJ/mol (0.3% of the static energy). "], "spin": {"net_unpaired_electrons": "0", "about": "No other spin of the crystal's own molecule was calculated. The monomer's spin was chosen separately."}, "sublimation": [{"change": "Ga2(hmds)2(C7H17N2)2H2, crystal → Ga2(hmds)2(C7H17N2)2H2, gas", "static_energy_kJ_per_mol": {"rev-vdW-DF2": 182.8, "r²SCAN-D4": 159.3, "r²SCAN+rVV10": 184.3, "PBE0-D4": 153.5, "range": "30.8 kJ/mol, 18% of their mean size"}, "enthalpy_at_298_K_kJ_per_mol_guessed_as_2RT_less": {"rev-vdW-DF2": 177.9, "r²SCAN-D4": 154.4, "r²SCAN+rVV10": 179.3, "PBE0-D4": 148.5, "range": "30.8 kJ/mol, 19% of their mean size"}}, {"change": "1/2 Ga2(hmds)2(C7H17N2)2H2, crystal → GaC13H36N3Si2 (the monomer), gas", "static_energy_kJ_per_mol": {"rev-vdW-DF2": 157.1, "r²SCAN-D4": 145.6, "r²SCAN+rVV10": 157.7, "PBE0-D4": 146.7, "range": "12.1 kJ/mol, 8% of their mean size"}, "enthalpy_at_298_K_kJ_per_mol_guessed_as_2RT_less": {"rev-vdW-DF2": 152.2, "r²SCAN-D4": 140.6, "r²SCAN+rVV10": 152.7, "PBE0-D4": 141.8, "range": "12.1 kJ/mol, 8% of their mean size"}}], "parts_of_the_first_static_energy_kJ_per_mol": {"parting_the_rigid_molecules_in_rev-vdW-DF2": 190.5, "their_relaxing_in_the_gas_in_rev-vdW-DF2": -7.6, "the_D4_term_of_r²SCAN-D4": 119.9, "the_D4_term_of_PBE0-D4": 182.9}, "in_rev-vdW-DF2": {"mean_bonds_Å": {"measured": {"Ga–N": 1.966}, "relaxed_crystal": {"Ga–N": 1.979}, "gas": {"Ga–N": 1.98}}, "crystal": {"density_g_per_cm3": 1.221, "short_contacts_between_molecules_Å": {"H···H": 2.17, "C···H": 2.88, "C···C": 3.53}, "space_group": "P2_1/c", "hall_symbol": "-P 2ybc", "cell_Å_and_degrees": [12.01, 14.035, 12.872, 90.0, 115.4, 90.0], "fractional_sites": "Ga 0.1209 0.5106 0.0947; Si 0.3609 0.4513 0.2861; Si 0.2681 0.3282 0.0659; N 0.1574 0.5550 0.7653; N 0.2569 0.4251 0.1448; N 0.0408 0.5521 0.9297; C 0.2820 0.5208 0.7931; C 0.0746 0.5260 0.6483; C 0.1523 0.8013 0.8934; C 0.2776 0.6619 0.9995; C 0.1541 0.6591 0.7804; C 0.1585 0.6919 0.8967; C 0.0433 0.6558 0.9093; C 0.4911 0.3627 0.3502; C 0.2757 0.4503 0.3801; C 0.4342 0.5721 0.2964; C 0.2482 0.2111 0.1286; C 0.4205 0.3248 0.0561; C 0.1470 0.3319 0.9124; H 0.3461 0.5421 0.8804; H 0.3169 0.5499 0.7321; H 0.2821 0.4426 0.7872; H 0.1028 0.5564 0.5832; H 0.0753 0.4478 0.6412; H 0.9797 0.5492 0.6272; H 0.0667 0.8272 0.8225; H 0.2305 0.8315 0.8812; H 0.1565 0.8293 0.9752; H 0.2867 0.5840 0.0107; H 0.3588 0.6889 0.9897; H 0.2802 0.6923 0.0795; H 0.0673 0.6863 0.7122; H 0.2301 0.6942 0.7669; H 0.0371 0.6943 0.9816; H 0.9605 0.6762 0.8307; H 0.4598 0.2882 0.3432; H 0.5426 0.3787 0.4428; H 0.5571 0.3673 0.3118; H 0.2427 0.3775 0.3841; H 0.1948 0.4978 0.3459; H 0.3344 0.4733 0.4689; H 0.4833 0.5756 0.2410; H 0.5017 0.5875 0.3853; H 0.3651 0.6297 0.2695; H 0.3181 0.2019 0.2178; H 0.2568 0.1502 0.0783; H 0.1568 0.2071 0.1291; H 0.4988 0.3076 0.1384; H 0.4394 0.3939 0.0258; H 0.4173 0.2698 0.9936; H 0.0517 0.3308 0.9037; H 0.1587 0.2683 0.8674; H 0.1569 0.3947 0.8656; H 0.0754 0.5197 0.8775; H 0.1408 0.6025 0.1695"}, "gas": {"Ga2(hmds)2(C7H17N2)2H2": {"search": "The learned potential OrbMol-v2 relaxed 40 shaken starts, with any groups turned, and no other isomer tried. DFT relaxed the shape that it has in the crystal's start, and the potential's lowest. They ended within 0.3 kJ/mol.", "ligand_atoms_at_bonding_distance": "Ga has 1 H and 3 N (×2)", "dipole_D": 0.0, "structure_Å": "Ga 0.076 -0.957 -1.094; Ga -0.076 0.957 1.094; Si -1.013 -3.043 -2.989; Si -2.792 -0.592 -2.546; Si 1.013 3.043 2.989; Si 2.792 0.592 2.546; N -0.110 3.205 -2.829; N 0.110 -3.205 2.829; N -1.360 -1.519 -2.204; N 1.360 1.519 2.204; N 0.467 1.000 -0.863; N -0.467 -1.000 0.863; C -0.678 3.084 -4.172; C -0.687 4.365 -2.151; C 0.678 -3.084 4.172; C 0.687 -4.365 2.151; C 3.602 2.213 -2.726; C 1.713 0.839 -3.619; C -3.602 -2.213 2.726; C -1.713 -0.839 3.619; C 1.363 3.260 -2.854; C -1.363 -3.260 2.854; C 2.098 1.922 -2.604; C -2.098 -1.922 2.604; C 1.852 1.437 -1.159; C -1.852 -1.437 1.159; C -2.536 -3.877 -3.731; C -0.339 -4.289 -1.739; C 0.250 -2.815 -4.370; C -4.368 -1.458 -1.968; C -2.943 -0.229 -4.396; C -2.788 1.087 -1.693; C 2.536 3.877 3.731; C 0.339 4.289 1.739; C -0.250 2.815 4.370; C 4.368 1.458 1.968; C 2.943 0.229 4.396; C 2.788 -1.087 1.693; H -0.277 2.202 -4.686; H -0.453 3.981 -4.793; H -1.771 2.977 -4.106; H -0.455 5.320 -2.674; H -1.782 4.258 -2.108; H -0.308 4.429 -1.122; H 0.277 -2.202 4.686; H 0.453 -3.981 4.793; H 1.771 -2.977 4.106; H 0.455 -5.320 2.674; H 0.308 -4.429 1.122; H 1.782 -4.258 2.108; H 3.925 2.971 -1.993; H 3.851 2.585 -3.732; H 4.189 1.298 -2.548; H 0.649 0.562 -3.553; H 1.918 1.175 -4.649; H 2.302 -0.075 -3.440; H -3.925 -2.971 1.993; H -3.851 -2.585 3.732; H -4.189 -1.298 2.548; H -0.649 -0.562 3.553; H -1.918 -1.175 4.649; H -2.302 0.075 3.440; H 1.691 3.959 -2.064; H 1.713 3.692 -3.818; H -1.691 -3.959 2.064; H -1.713 -3.692 3.818; H 2.537 0.595 -0.952; H 2.141 2.249 -0.463; H -2.537 -0.595 0.952; H -2.141 -2.249 0.463; H -3.246 -4.195 -2.951; H -2.199 -4.785 -4.259; H -3.083 -3.260 -4.459; H -1.067 -4.442 -0.924; H 0.616 -3.971 -1.295; H -0.174 -5.266 -2.224; H -0.128 -2.115 -5.133; H 0.478 -3.771 -4.871; H 1.195 -2.406 -3.979; H -4.564 -2.397 -2.503; H -5.238 -0.798 -2.123; H -4.315 -1.689 -0.891; H -3.053 -1.139 -5.006; H -2.049 0.304 -4.757; H -3.819 0.411 -4.597; H -2.672 1.035 -0.600; H -3.762 1.568 -1.890; H -2.008 1.756 -2.087; H 3.246 4.195 2.951; H 2.199 4.785 4.259; H 3.083 3.260 4.459; H 1.067 4.442 0.924; H -0.616 3.971 1.295; H 0.174 5.266 2.224; H 0.128 2.115 5.133; H -0.478 3.771 4.871; H -1.195 2.406 3.979; H 4.564 2.397 2.503; H 5.238 0.798 2.123; H 4.315 1.689 0.891; H 3.053 1.139 5.006; H 2.049 -0.304 4.757; H 3.819 -0.411 4.597; H 2.672 -1.035 0.600; H 3.762 -1.568 1.890; H 2.008 -1.756 2.087; H -0.158 1.625 -1.398; H 0.158 -1.625 1.398; H 1.448 -1.679 -1.316; H -1.448 1.679 1.316"}, "GaC13H36N3Si2 (the monomer)": {"search": "The learned potential OrbMol-v2 relaxed 80 shaken starts, with its groups turned and its ligands swung about the metal. DFT relaxed the shape that it has in the crystal's start, and the potential's lowest. The second ended lower, by 36.6 kJ/mol. A longer search with the potential, from another seed, then proposed a form. DFT relaxed that, which lowered it by 2.9 kJ/mol.", "net_unpaired_electrons": 0, "ligand_atoms_at_bonding_distance": "Ga has 1 H and 3 N", "dipole_D": 3.66, "structure_Å": "Ga 0.700 -0.346 0.396; Si -1.531 -2.347 -0.541; Si -0.709 -0.080 -2.389; N 1.885 1.016 -0.171; N -0.209 0.978 1.844; N -0.672 -0.850 -0.816; C -1.091 1.958 1.179; C -1.026 0.175 2.780; C 3.030 2.716 3.046; C 1.617 3.675 1.231; C 2.770 1.453 0.905; C 0.890 1.619 2.632; C 2.042 2.368 1.918; C -1.208 -3.619 -1.901; C -3.391 -2.048 -0.399; C -1.025 -3.216 1.056; C -2.318 -0.407 -3.325; C 0.724 -0.703 -3.450; C -0.584 1.798 -2.304; H 2.408 0.826 -1.026; H 1.276 -1.390 1.420; H -1.515 2.661 1.920; H -1.905 1.411 0.682; H -0.531 2.510 0.421; H -1.450 0.818 3.574; H -1.848 -0.298 2.225; H -0.403 -0.606 3.237; H 3.383 1.812 3.568; H 2.568 3.384 3.790; H 3.909 3.233 2.631; H 2.504 4.308 1.070; H 1.172 3.482 0.246; H 0.904 4.250 1.844; H 3.617 2.032 0.489; H 3.222 0.612 1.483; H 1.347 0.796 3.207; H 0.418 2.308 3.365; H -1.482 -3.273 -2.908; H -1.777 -4.542 -1.700; H -0.138 -3.887 -1.921; H -3.833 -1.658 -1.327; H -3.609 -1.322 0.403; H -3.913 -2.986 -0.147; H 0.035 -3.510 1.058; H -1.631 -4.135 1.136; H -1.208 -2.624 1.964; H -3.177 0.049 -2.807; H -2.548 -1.468 -3.495; H -2.239 0.076 -4.314; H 0.662 -1.792 -3.602; H 1.696 -0.494 -2.973; H 0.731 -0.222 -4.443; H 0.306 2.124 -1.745; H -1.479 2.242 -1.838; H -0.517 2.195 -3.331"}}}, "run_times": ["r²SCAN single point on a molecule, to choose its spin, in VASP (110 atoms): 116 s on 32 vCPUs (AMD EPYC).", "rev-vdW-DF2 relaxation of a crystal and its cell in VASP (220 atoms): 567 s on 32 vCPUs (AMD EPYC).", "single points on a crystal, up to r²SCAN+rVV10, in VASP (220 atoms): 1,010 s on 32 vCPUs (AMD EPYC).", "single points on a crystal, up to PBE0, in VASP (220 atoms): 9,921 s on 32 vCPUs (AMD EPYC).", "rev-vdW-DF2 single point on a molecule in its crystal's shape, in VASP (110 atoms): 301 s on 32 vCPUs (AMD EPYC).", "a search of a molecule's shapes, with the learned potential OrbMol-v2, 3 runs (55 to 110 atoms): 683 to 788 s each on 8 vCPUs (AMD EPYC, Intel Xeon).", "rev-vdW-DF2 relaxation of a molecule in VASP, 2 runs (110 atoms): 847 to 2,229 s each on 32 vCPUs (AMD EPYC, Intel Xeon).", "single points on a molecule, up to r²SCAN+rVV10, in VASP (110 atoms): 823 s on 32 vCPUs (AMD EPYC).", "single points on a molecule, up to PBE0, in VASP (110 atoms): 2,205 s on 32 vCPUs (AMD EPYC).", "r²SCAN single point on a molecule, to choose its spin, in VASP (55 atoms): 68 s on 16 vCPUs (AMD EPYC).", "rev-vdW-DF2 relaxation of a molecule in VASP, 3 runs (55 atoms): 455 to 2,223 s each on 16 vCPUs (AMD EPYC).", "single points on a molecule, up to r²SCAN+rVV10, in VASP (55 atoms): 537 s on 16 vCPUs (AMD EPYC).", "single points on a molecule, up to PBE0, in VASP (55 atoms): 596 s on 16 vCPUs (Intel Xeon)."]}